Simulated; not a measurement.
{"formula": "BaMgF4", "space_group": "Cmc2_1", "property": "Raman spectrum", "method": {"name": "harmonic modes at Γ, from force constants, Born charges and Raman tensors by perturbation theory in r²SCAN, with Placzek's formula for a powder's areas at 532 nm and 300 K, off resonance", "program": "Our DFT code, with our own scripts for the modes, their symmetries and their areas", "known_error": "In our tests on 40 insulators, half of 110 measured Raman lines were met within 1.4%, and nine in ten within 7%; the line of largest area was the one that is measured strongest in 8 of 10 crystals (whose spectra we took from memory), and no efficiency was set against a measured one."}, "notes": ["Strongest means of largest area. Widths aren't calculated, and a narrow line may stand taller.", "Only a few kinds of bond are examined in naming a mode's motion, so it may also stretch others.", "Stability away from Γ wasn't calculated.", "The remaining notes are on the crystal's structure and ground state.", "The gap of a halide in r²SCAN is typically 25 to 35% too narrow, by our tests."], "caution": "Some of these results are doubtful; see the notes after them.", "structure": {"cell": {"a": 4.124, "b": 14.477, "c": 5.819}, "sites": [["Ba", "4a", 0, 0.148, 0], ["Mg", "4a", 0, 0.4141, 0.0366], ["F", "4a", 0, 0.079, 0.5453], ["F", "4a", 0, 0.3039, 0.2337], ["F", "4a", 0, 0.333, 0.772], ["F", "4a", 0, 0.4753, 0.3462]], "relaxed_in": "r²SCAN", "starting_structure": "a measured one from the Crystallography Open Database"}, "values": {"lines_allowed_by_symmetry": 33, "strongest_line_cm-1": 95, "strongest_line_percent_of_area": 13, "strongest_line_efficiency_1e-9_per_cm_per_sr": 3.1, "total_efficiency_1e-9_per_cm_per_sr": 24, "lines": [{"frequency_cm-1": 55, "symmetry": "B2", "area_percent_of_strongest": 15, "kinetic_energy_and_motion": "Ba 58%, F 38%"}, {"frequency_cm-1": 78, "symmetry": "A1", "area_percent_of_strongest": 43, "kinetic_energy_and_motion": "Ba 82%"}, {"frequency_cm-1": 84, "symmetry": "A2", "area_percent_of_strongest": 15, "kinetic_energy_and_motion": "Ba 88%"}, {"frequency_cm-1": 95, "symmetry": "A1", "area_percent_of_strongest": 100, "kinetic_energy_and_motion": "F 75%, Ba 20%"}, {"frequency_cm-1": 108, "symmetry": "B2", "area_percent_of_strongest": 9, "kinetic_energy_and_motion": "F 48%, Ba 43%"}, {"frequency_cm-1": 135, "symmetry": "B1", "area_percent_of_strongest": 7, "kinetic_energy_and_motion": "F 53%, Ba 31%, Mg 15%"}, {"frequency_cm-1": 158, "symmetry": "B2", "area_percent_of_strongest": 34, "kinetic_energy_and_motion": "F 69%, Ba 29%"}, {"frequency_cm-1": 158, "symmetry": "A1", "area_percent_of_strongest": 25, "kinetic_energy_and_motion": "F 65%, Ba 26%"}, {"frequency_cm-1": 174, "symmetry": "A1", "area_percent_of_strongest": 35, "kinetic_energy_and_motion": "F 95%"}, {"frequency_cm-1": 188, "symmetry": "A2", "area_percent_of_strongest": 32, "kinetic_energy_and_motion": "F 53%, Mg 41%"}, {"frequency_cm-1": 193, "symmetry": "B2", "area_percent_of_strongest": 2, "kinetic_energy_and_motion": "F 93%"}, {"frequency_cm-1": 202, "symmetry": "A2", "area_percent_of_strongest": 25, "kinetic_energy_and_motion": "F 85%"}, {"frequency_cm-1": 204, "symmetry": "B2", "area_percent_of_strongest": 25, "kinetic_energy_and_motion": "F 90%"}, {"frequency_cm-1": 207, "symmetry": "A1", "area_percent_of_strongest": 28, "kinetic_energy_and_motion": "F 92%"}, {"frequency_cm-1": 215, "symmetry": "B1", "area_percent_of_strongest": 14, "kinetic_energy_and_motion": "F 88%"}, {"frequency_cm-1": 226, "symmetry": "A2", "area_percent_of_strongest": "<1", "kinetic_energy_and_motion": "F 92%"}, {"frequency_cm-1": 257, "symmetry": "A1", "area_percent_of_strongest": 51, "kinetic_energy_and_motion": "F 87%"}, {"frequency_cm-1": 260, "symmetry": "B1", "area_percent_of_strongest": 89, "kinetic_energy_and_motion": "F 54%, Mg 46%"}, {"frequency_cm-1": 270, "symmetry": "B1", "area_percent_of_strongest": 74, "kinetic_energy_and_motion": "F 83%, Mg 16%"}, {"frequency_cm-1": 276, "symmetry": "A2", "area_percent_of_strongest": 14, "kinetic_energy_and_motion": "F 76%, Mg 21%"}, {"frequency_cm-1": 296, "symmetry": "B2", "area_percent_of_strongest": 10, "kinetic_energy_and_motion": "F 86%"}, {"frequency_cm-1": 303, "symmetry": "B2", "area_percent_of_strongest": 11, "kinetic_energy_and_motion": "F 82%, Mg 17%"}, {"frequency_cm-1": 307, "symmetry": "A1", "area_percent_of_strongest": 44, "kinetic_energy_and_motion": "F 86%"}, {"frequency_cm-1": 334, "symmetry": "A1", "area_percent_of_strongest": 42, "kinetic_energy_and_motion": "F 79%, Mg 20%"}, {"frequency_cm-1": 357, "symmetry": "A1", "area_percent_of_strongest": 3, "kinetic_energy_and_motion": "F 71%, Mg 28%"}, {"frequency_cm-1": 358, "symmetry": "A2", "area_percent_of_strongest": "<1", "kinetic_energy_and_motion": "F 84%, Mg 16%; stretches Mg–F"}, {"frequency_cm-1": 359, "symmetry": "B2", "area_percent_of_strongest": 5, "kinetic_energy_and_motion": "F 87%"}, {"frequency_cm-1": 369, "symmetry": "B1", "area_percent_of_strongest": 1, "kinetic_energy_and_motion": "F 90%; stretches Mg–F"}, {"frequency_cm-1": 431, "symmetry": "B2", "area_percent_of_strongest": 4, "kinetic_energy_and_motion": "F 78%, Mg 22%; stretches Mg–F"}, {"frequency_cm-1": 467, "symmetry": "B2", "area_percent_of_strongest": 7, "kinetic_energy_and_motion": "Mg 68%, F 32%; stretches Mg–F"}, {"frequency_cm-1": 485, "symmetry": "A1", "area_percent_of_strongest": 24, "kinetic_energy_and_motion": "Mg 50%, F 49%; stretches Mg–F"}, {"frequency_cm-1": 510, "symmetry": "A1", "area_percent_of_strongest": 8, "kinetic_energy_and_motion": "F 54%, Mg 46%; stretches Mg–F"}, {"frequency_cm-1": 515, "symmetry": "B2", "area_percent_of_strongest": 1, "kinetic_energy_and_motion": "F 66%, Mg 34%; stretches Mg–F"}], "optical_modes_by_where_symmetry_allows_them": {"Raman": "6A2", "Raman and infrared": "11A1 + 5B1 + 11B2"}, "mean_electronic_permittivity": 2.23}, "ground_state": {"method": "r²SCAN", "program": "our DFT code", "energy_above_hull_meV_per_atom": 4, "magnetic_order": "none"}, "repeats": [{"of": "the Raman spectrum", "report": ["The force constants were calculated again, by displacements in VASP with r²SCAN, on the first calculation's structure, with no atom relaxed again. The highest mode lies at 515 cm⁻¹. The line at 95 cm⁻¹ moves to 97. Both programs then gave strengths in PBEsol, VASP from the permittivity with the atoms moved along a mode, and VASP's is 1.00 times our DFT code's for the line at 97 cm⁻¹ and 1.00 times our DFT code's for the line at 260 cm⁻¹. With the new frequencies, the strongest line is then at 97 cm⁻¹, and has an efficiency of 2.96 × 10⁻⁹ per cm and steradian. VASP repeated the strengths of 2 lines alone, and any other line keeps the first calculation's, at its new frequency. Each line's motion is the first calculation's, so a different mixing of the modes of one symmetry would go unseen. A repeated strength is our DFT code's in r²SCAN, scaled by the two programs' ratio in PBEsol, so an error that our DFT code makes only in r²SCAN would go unseen.", "A value that rests on strengths which weren't repeated (here the scattering efficiency of all the Raman lines above 50 cm⁻¹, longitudinal ones aside; the share of the strongest Raman line in the spectrum's area) isn't checked by this."], "run_times": {"this_calculation": ["Our DFT code, PBEsol DFPT Raman tensors and χ⁽²⁾ with their ground state (12 atoms, 48 k-points, 100-point k-mesh for the density and further k-points of its own for the field's response): 17 s on 16 vCPUs (AMD EPYC)."]}}], "notes_on_the_results": {"notes": ["The line at 260 cm⁻¹ is 89% as strong as the strongest, so a small error could make them change places.", "In the vibration at 95 cm⁻¹, with the largest move of an atom taken as 0.1 Å, the first-order changes of length include −0.08 to +0.10 Å for Ba–F (2.61 to 2.99 Å long, and changing most at 2.99).", "Polar modes are given at their transverse frequencies, with only the Raman area that is scattered within about 15 cm⁻¹ of those. Their longitudinal and oblique waves scatter at other frequencies, up to 568 cm⁻¹, and are left out of the lines, the total and the shares."]}, "run_times": {"this_property": ["Our DFT code, r²SCAN DFPT Γ-point phonons, permittivity and Born charges with their ground state (12 atoms, 48 k-points, further k-points of its own for the field's response): 18 s on 16 vCPUs (AMD EPYC).", "Our DFT code, r²SCAN DFPT Raman tensors and χ⁽²⁾ with their ground state (12 atoms, 48 k-points, 100-point k-mesh for the density and further k-points of its own for the field's response): 31 s on 16 vCPUs (AMD EPYC).", "Together these used 13 vCPU-minutes."]}}